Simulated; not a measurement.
{"formula": "Bi2S3", "space_group": "Pnma", "property": "barrier to an ion's migration", "of": {"ion": "S", "charge": -2, "mechanism": "vacancy", "path": "the easiest"}, "method": {"name": "r²SCAN+rVV10 in a supercell, on paths from nudged elastic bands in the learned potential PET-MAD", "program": "Our DFT code, with UPET 0.3.1 and ASE 3.30 for the paths", "known_error": "For doubly charged ions in crystals without moments we have compared only four barriers with measurements, which plain r²SCAN missed by 0.1 to 0.3 eV, three of them too low."}, "notes": ["The barrier is the least energy, above the lowest form of one isolated vacancy, at which the hops that were found join into an endless path. The energy to make the vacancy, its binding to other defects, and zero-point motion are left out.", "The supercell has 60 atoms and repeats every 11.1 Å, with the crystal's lattice held. The vacancy is made by removing S²⁻, against a uniform background charge, so no polaron goes with it.", "The potential's own values come from structures that the learned potential PET-MAD relaxed and DFT didn't. The potential was trained on r²SCAN, and has no notion of charge.", "An element's sites are numbered in the order in which the structure lists them.", "Fixed settings of the search for hops, unless a run says otherwise: BFGS relaxes the defect's forms to 0.015 eV/Å or for 150 steps, whichever comes first. A band starts with 5 to 9 images between its ends, and has springs of 1 eV/Å² and the improved tangent. FIRE moves it to 0.3 eV/Å or for 25 steps, and then, with its top image climbing and looser limits for the others, to 0.04 eV/Å or for 80 steps. A band that passes a resting place is split there. A top image that hasn't settled is then moved on its own, by BFGS. A hop is given up if its ends relax to other places, if over 0.12 eV/Å is left on its top image, or if an atom jumps over 2.2 Å between images. In a larger cell BFGS relaxes each form and saddle to 0.01 eV/Å or for 110 steps, with a saddle kept from moving along its band. Any band still running 120 minutes into the search is stopped, and so is any relaxation at 180 minutes.", "Fixed settings of DFT's correction of a hop: it takes up to 10 quasi-Newton steps, which start from the potential's force constants and move no atom over 0.2 Å. They end once the next is predicted to change the energy by under 0.02 eV, or 0.06 after the last that is allowed, and that change is added. A saddle whose first forces reach 0.15 eV/Å (rms) is also tested by a step off it, if any step is left.", "The values leave out spin–orbit coupling.", "The remaining notes are on the crystal's structure and ground state.", "Without spin–orbit coupling, the gap in r²SCAN+rVV10 of a compound of Pb, Bi or Po can be far wider than the real one, as it is in PbTe and Bi₂Te₃.", "With spin–orbit coupling a gap in r²SCAN+rVV10 is usually too narrow, so it needn't be nearer the real one than the gap without."], "caution": "Some of these results are doubtful; see the notes after them.", "values": {"barrier_eV": 0.51, "path_crosses_the_crystal": "in the bc plane", "hops_calculated_in_DFT": [{"between": "S2 and S3", "length_Å": 3.57, "saddle_above_the_lowest_form_eV": 0.51}, {"between": "S3 and S3", "length_Å": 3.64, "saddle_above_the_lowest_form_eV": 0.74}], "energy_above_the_lowest_form_eV": {"S2": 0.0, "S3": 0.01, "S1": 0.41}, "neighbours_of_the_moving_ion": {"at_the_limiting_saddle": "2 Bi at 2.57 to 2.76 Å and 4 S at 3.21 to 3.60 Å", "nearest_other_atom_there": "Bi at 3.29 Å", "nearest_Bi_there_had_they_not_moved": "2.21 to 3.12 Å", "nearest_Bi_when_it_is_on_its_lattice_site": "3 at 2.68 to 2.99 Å"}, "by_the_learned_potential_alone": {"barrier_without_size_correction_eV": 0.59, "energies_along_the_limiting_hop_without_size_correction_eV": [0.02, 0.13, 0.32, 0.52, 0.59, 0.52, 0.36, 0.16, 0.0], "limiting_hop_bows_by_Å": 0.3}}, "structure": {"cell": {"a": 11.361, "b": 3.987, "c": 11.076}, "sites": [["Bi", "4c", 0.0133, 0.25, 0.1743], ["Bi", "4c", 0.3393, 0.25, 0.9672], ["S", "4c", 0.0491, 0.25, 0.6286], ["S", "4c", 0.2141, 0.25, 0.3067], ["S", "4c", 0.3784, 0.25, 0.5572]], "relaxed_in": "r²SCAN+rVV10", "starting_structure": "a measured one from the Crystallography Open Database"}, "ground_state": {"method": "r²SCAN+rVV10", "program": "our DFT code", "energy_above_hull_meV_per_atom": 0, "magnetic_order": "none"}, "notes_on_the_results": {"notes": ["As the potential relaxes it in this supercell, without DFT, the vacancy is lowest at S3. It is 0.02 eV higher at S2 and 0.37 eV higher at S1.", "The path that was followed crosses the crystal along b. With other hops, which only the potential followed here and puts no higher than the limiting one, a path crosses the crystal in the bc plane.", "The barrier isn't corrected for the strain between the defect and its periodic copies, which is often worth 0.1 eV. The potential's correction, from a cell of 240 atoms (19.9 Å), wasn't applied, since its energies, on structures that it relaxed and DFT didn't, shift there against each other by up to 0.14 eV, which for an anion's vacancy may come from a change of its charge in the potential, and not from strain. By a sum over point charges, the charge's interaction with its copies makes the barrier too high by about 0.5 eV divided by the static permittivity, which wasn't calculated.", "On the potential's vacancy and saddle, r²SCAN+rVV10 found forces of 0.08 eV/Å (rms). Relaxing them in r²SCAN+rVV10 moved atoms by up to 0.08 Å. That took 1 step for the vacancy and 1 step for the saddle.", "Joining hops into one network in all three directions takes 0.74 eV, by a calculation that rests partly on structures which only the potential relaxed.", "To the potential this lattice is squeezed, with a mean pressure of 1.1 GPa, which can shift its own values.", "In the supercell the potential has 0.59 eV for the saddle that limits its own easiest path, and on the same structures, with no atom moved, a second potential, PET-OMat, has 0.54 eV.", "The search follows a limited number of forms and hops, and can miss a lower path. Of 15 candidate hops, 9 were followed to a saddle.", "The remaining notes are on the crystal's structure and ground state.", "Only estimates put some other structures of this formula higher, so one may still be lower. They rest partly on a stored DFT result in ABINIT's r²SCAN, shifted by a fit to the scale of our DFT code's r²SCAN+rVV10, and partly on a structure that a learned potential relaxed, and DFT didn't."]}, "run_times": {"this_property": ["The learned potential PET-MAD, relaxations and nudged elastic bands for a vacancy's hops (59 atoms, at least 9 paths, minima and saddles relaxed again with 239 atoms): 4.6 min on 16 vCPUs (AMD EPYC).", "The learned potential PET-MAD, finite-difference Hessian to precondition DFT's steps, 5 runs (59 atoms): 37 to 42 s each on 4 vCPUs (AMD EPYC), summing to 3.3 min.", "Our DFT code, r²SCAN+rVV10 single point, 10 runs (59 atoms, 1 k-point, charged cell): 24 to 31 s each on 4 vCPUs (AMD EPYC), summing to 4.7 min.", "Together these used 1.8 vCPU-hours."]}}